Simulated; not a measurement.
{"formula": "Cd2SeS", "space_group": "P3m1", "property": "surface energy and band edges", "of": {"face": "(1 0 -1 2)", "terminations": ["half a plane of S, with Cd at 1.12 Å beneath it as cut", "half a plane of S, with Cd at 0.66 Å beneath it as cut"]}, "method": {"name": "r²SCAN+rVV10 on a slab", "program": "dft"}, "notes": ["The cut leaves half of one plane on each side, and a face that ends in a whole plane can have very different values.", "The cut breaks 4.7 Cd–S (2.54 to 2.56 Å) and 4.7 Cd–Se (2.62 to 2.65 Å) bonds per nm², for the two new faces together.", "The slab's two sides differ, so its energy and stress are their means, and any pair of numbers is in the order of the terminations.", "The slab is bare and stoichiometric. A learned potential (PET-OMat) chose its cut.", "The remaining notes are on the crystal's structure and ground state.", "The gap in r²SCAN+rVV10 is typically 20 to 30% too narrow, by our tests."], "caution": "Some of these results are doubtful; see the notes after them.", "structure": {"cell": {"a": 4.227, "c": 6.896}, "sites": [["Cd", "1a", 0, 0, 0], ["Cd", "1b", "1/3", "2/3", 0.4787], ["Se", "1a", 0, 0, 0.6162], ["S", "1b", "1/3", "2/3", 0.111]], "relaxed_in": "r²SCAN+rVV10", "starting_structure": "a calculated one from the Materials Project", "slab": {"atoms": 64, "thickness_A": 20.1, "surface_cell": {"a": 8.46, "b": 10.06, "gamma": 90.0}}}, "values": {"mean_surface_energy_J_per_m2": null, "ionisation_energy_eV": null, "electron_affinity_eV": null}, "ground_state": {"method": "r²SCAN+rVV10", "program": "dft", "energy_above_hull_meV_per_atom": 7, "magnetic_order": "none"}, "notes_on_the_results": {"notes": ["As cut, the slab has an electric field inside, from a polar cut or from charge that passes between its sides, and it wasn't relaxed. Another termination of this face needn't have one. Such a field tilts a slab's levels, and makes its energy depend on its thickness. So its figures are unreliable, and none is given as a value."], "on_the_method": {"known_error": "None applies, since it gives no value."}}, "run_times": {"this_property": ["The learned potential PET-OMat, first guess at the structure, which DFT may not use (4 atoms): 5 s on 4 vCPUs (AMD EPYC).", "The learned potential PET-OMat, screening and relaxations of candidate slabs, 4 runs (at most 128 atoms): from 32 s (1 face) to 3.5 min (12 faces) on 16 vCPUs (AMD EPYC), summing to 6.5 min.", "r²SCAN+rVV10 relaxation in a fixed cell, 3 runs (cell with vacuum): from 35 s (24 atoms, 12 k-points, 8 steps) to 40 s (40 atoms, 9 k-points, 4 steps) on 16 vCPUs (AMD EPYC), summing to 1.9 min.", "r²SCAN+rVV10 relaxation in a fixed cell (16 atoms, 12 k-points, cell with vacuum, 4 steps): 21 s on 4 vCPUs (AMD EPYC 9R05).", "r²SCAN+rVV10 single point, 11 runs: from 19 s (24 atoms, 15 k-points, cell with vacuum) to 3.5 min (64 atoms, 42 k-points, cell with vacuum) on 16 vCPUs, summing to 15 min.", "r²SCAN+rVV10 single point, 8 runs: from 5 s (4 atoms, 105 k-points) to 90 s (4 atoms, 1,924 k-points) on 4 vCPUs, summing to 3.6 min.", "r²SCAN+rVV10 single point with band energies, 2 runs (cell with vacuum): 40 s (24 atoms, 15 k-points, bands at 26 k-points) and 67 s (40 atoms, 9 k-points, bands at 20 k-points) on 16 vCPUs (AMD EPYC).", "r²SCAN+rVV10 single point with band energies, 2 runs (4 atoms, bands at 1 k-point): 6 s (75 k-points) and 7 s (196 k-points) on 4 vCPUs (AMD EPYC).", "HSE06 single point (4 atoms, 196 k-points): 19 s on 16 vCPUs (Intel Xeon).", "HSE06 single point, 2 runs (cell with vacuum): 1.7 min (16 atoms, 6 k-points) and 7.4 min (28 atoms, 4 k-points) on 16 vCPUs (AMD EPYC).", "Together these used 9.5 vCPU-hours.", "These runs were for 5 cuts of its faces together."]}}